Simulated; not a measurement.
{"formula": "C18H20CoN4O6", "space_group": "P-1", "property": "magnetic ordering temperature, exchange couplings and magnons", "method": {"name": "r²SCAN+rVV10 fit to collinear orders' energies, with a classical Monte Carlo", "program": "The DFT code and UppASD 6.0.2", "known_error": "On insulators in our tests, it came within a quarter of the measured ordering temperature for 8 of 17, and was mostly too high."}, "notes": ["These values belong to the calculated collinear order, which may well not be the real one, and another order would have others.", "The couplings are from the energies of collinear orders, with the relaxed crystal held. 14 runs were made, in cells of up to 98 atoms. The k-meshes have 12 to 18 points.", "The Curie–Weiss temperature is much rougher than an ordering temperature, and can have the wrong sign where couplings compete.", "With the same couplings, quantum spins S would have mean-field and Curie–Weiss temperatures (S + 1)/S times as large as these classical ones.", "The remaining notes are on the crystal's structure and ground state.", "Without a U, the gap in r²SCAN+rVV10 of a compound with moments on an open d shell can be several times too narrow.", "r²SCAN+rVV10 can choose the wrong magnetic order, or give one to a crystal that really has none."], "caution": "Some of these results are doubtful; see the notes after them.", "structure": {"cell": {"a": 6.878, "b": 8.55, "c": 8.764, "alpha": 101.4, "beta": 113.14, "gamma": 103.94}, "sites": [["N", "2i", 0.1297, 0.9864, 0.2542], ["N", "2i", 0.2664, 0.0654, 0.5445], ["H", "2i", 0.0682, 0.6479, 0.0715], ["H", "2i", 0.1678, 0.4479, 0.2355], ["H", "2i", 0.1806, 0.2349, 0.4011], ["H", "2i", 0.2781, 0.9775, 0.9033], ["H", "2i", 0.3231, 0.5389, 0.5578], ["H", "2i", 0.3142, 0.8452, 1.0019], ["H", "2i", 0.3213, 0.1374, 0.6714], ["H", "2i", 0.3015, 0.5189, 0.8538], ["H", "2i", 0.3829, 0.8296, 0.7271], ["H", "2i", 0.4781, 0.5395, 0.1698], ["Co", "1a", 0, 0, 0], ["C", "2i", 0.1348, 0.6863, 0.2129], ["C", "2i", 0.1668, 0.8498, 0.3082], ["C", "2i", 0.1901, 0.5758, 0.3056], ["C", "2i", 0.1911, 0.1107, 0.3988], ["C", "2i", 0.2537, 0.8987, 0.4922], ["C", "2i", 0.2775, 0.6271, 0.489], ["C", "2i", 0.3116, 0.7895, 0.5857], ["C", "2i", 0.3798, 0.2798, 0.0179], ["C", "2i", 0.4802, 0.5332, 0.9222], ["O", "2i", 0.1961, 0.8776, 0.9235], ["O", "2i", 0.2492, 0.2369, 0.0818], ["O", "2i", 0.4052, 0.1758, 0.9074]], "relaxed_in": "r²SCAN+rVV10", "starting_structure": "a measured one from the Crystallography Open Database"}, "values": {"curie_temperature_K": null}, "ground_state": {"method": "r²SCAN+rVV10", "program": "dft", "energy_above_hull_meV_per_atom": 137, "magnetic_order": "ferromagnetic", "kind_of_order_is_decided_in_this_method": false}, "notes_on_the_results": {"notes": ["The fit is too poor for any of the figures below to be given as a value. Such a misfit comes from couplings of more than two spins, from orbitals that are filled differently in different orders, or from longer couplings than could be fitted.", "They are fitted to E = −Σ J e·e over pairs of unit vectors, so a positive J favours parallel spins. There are 4 couplings, out to 8.8 Å, which take in those of longer bonds. Of the couplings, 3 are too small to tell from none, and taken as none. The fit misses the energies by 0.16 meV per spin, where those energies span 0.42 meV per spin. The spins are Co 3.0 μB, by the orders' net moments.", "The chief couplings in meV, each with the first atom's number of such neighbours: Co–Co −0.09 (2 at 8.76 Å).", "All of one atom's couplings add up to: Co −0.18 meV.", "Cooled in UppASD, the model ends in a spiral or canted state, 0.18 meV per spin below this order. In that state the Co–Co pairs at 8.76 Å that are parallel in this order have a mean cosine of −1.00. The gain is under twice what the fit misses its own energies by, so it doesn't show which state is really lower.", "In a classical Monte Carlo (UppASD) it is disordered even at a twenty-fifth of the 0.69 K of mean field, so no ordering temperature or magnons are given. Its couplings of over a twentieth of the strongest join the spins only into chains. The Curie–Weiss temperature is −0.69 K.", "The remaining notes are on the crystal's structure and ground state.", "The magnetic order is undecided, since the lowest states are too close to rank with confidence."]}, "run_times": {"this_property": ["r²SCAN+rVV10 single point, 14 runs (98 atoms, spin-polarised): from 21 s (12 k-points) to 47 s (18 k-points) on 16 vCPUs (AMD EPYC), summing to 8.4 min.", "UppASD, classical Heisenberg Monte Carlo temperature scan with the model's ground state (1 spin and 1 coupling per cell, supercells of some thousands of spins): 14 s on 16 vCPUs (AMD EPYC).", "Together these used 2.3 vCPU-hours."]}}